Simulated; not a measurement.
{"property": "XPS core-level shifts at a defect", "host": "zinc-blende GaP", "formula": "GaP", "space_group": "F-43m", "defect": "a vacancy of Ga next to a vacancy of P", "symbol": "v_Ga–v_P(0)", "charge": 0, "series": ["Core-level shifts of the host's atoms around native defects in zinc-blende GaP"], "method": "Every value is calculated by DFT, and not measured, in the plane-wave PAW program VASP 6.6.1. The cell has 216 sites, on a lattice from r²SCAN in our DFT code, with one mean-value k-point, a cutoff of 410 eV, a finer grid for the density than usual and the PAW files Ga_GW and P_GW. The Ga that gets a hole has Ga_d_GW instead, whose d shell is in the valence, both with the hole and without, but not in the relaxation or the table of atoms. The start is the lowest state of this charge in an earlier search of many sites, shapes and spins, in r²SCAN and HSE06. Its relaxation is in the meta-GGA r²SCAN, as a closed shell. That state's bonds, charges and core levels are used to choose at most three atoms, within 5.5 Å of the defect. On that structure, r²SCAN, the screened hybrid HSE06 and the GGA PBEsol give each one's binding energy as the difference of two total energies (ΔSCF), without and with a whole core hole. Its electron leaves the cell, the valence electrons relax, and the atoms and the other core electrons are held. The hole has no spin, and there is no spin–orbit coupling. Such an energy holds a constant of the PAW file, so only its shift is given, from a reference in the same supercell. Our own code aligns each cell with the perfect one by its far atoms' core levels, and takes out the potential of a charged defect's images, as Kumagai and Oba's point charges (Phys. Rev. B 89, 195205) in the crystal's calculated static permittivity. Bader charges are from critic2, with the smooth valence density summed in the whole density's basins, so they can differ from all-electron ones. The warm-ups start from neutral atoms' density, which in a charged cell draws a harmless warning from VASP's mixer (BRMIX).", "definitions": "A positive shift is to a higher binding energy. It's that between two peaks of one sample, with one Fermi level, in the limit of few defects. A defect that moves the Fermi level also moves all the peaks together, which isn't counted. A charged defect's own potential is counted, with no screening by free carriers or by a nearby defect of the other sign. The initial-state part is from the Kohn–Sham core level in the ground state, and the screening part is the rest, which is negative where the electrons screen the hole better than at the reference. The final state is the one that an SCF with a closed shell reached, and there are no satellites, widths or intensities. Few atoms lie beside a dilute defect, so a shift doesn't show that its peak could be seen. A small v is a vacancy.", "lab_check": "This method missed its lab check, whose mark was a mean miss of 25%. On 36 shifts of a host's atom with one or two known bonds changed, r²SCAN's mean miss was 0.63 eV, or 56% of the measured shifts' mean size (59% in HSE06 and 52% in PBEsol). Of the 34 that were measured at 0.3 eV or more, it gave 33 the right sign and 1 almost no shift, but it gave the smaller shift of Si–H in silicon the wrong sign. All are lines of O, C, Si, Ge or As, so no metal's line was checked, and none was measured at a lone defect in a bulk crystal. They are of the same bond at a surface, at an interface or in a film, where its strain, screening and charge differ. Our shift was too large in 13 of the 14 where our defect was charged (mostly O–H), and too small in 15 of the 22 where it was neutral. On 6 shifts between two forms of a guest, mostly in heavily doped or implanted samples, r²SCAN's mean miss was 2.55 eV (89%), with every sign right. Most of that miss is from two shifts in SiO₂ between forms of opposite charge, which it made about 2.5 times too large.", "known_error": "In our tests in r²SCAN, a cell about twice as large moved 35 shifts at 16 charged defects by a mean 0.02 eV (1.5% of their mean size) and at most 0.08, and 12 shifts at 6 neutral ones by a mean 0.04 eV (6%) and at most 0.15, at a deep defect in silicon. A cutoff of 600 eV with harder PAW files for the light elements moved 20 shifts by a mean 0.01 eV (0.7%). Like atoms' core levels in the perfect cells differ by up to 0.04 eV, and mostly by under 0.01, so a shift of under 0.1 eV means little. Searching 61 defects again, with three times the random moves, found a lower state at 7 of their 183 stable charges (4%).", "notes": ["With one k-point, atoms that should be alike beside a deep defect in silicon can differ in their places and shifts, and the most shifted of them is the one given. This host has shown the same error.", "In our tests on a few gas molecules, the frozen core of this PAW file for P made P 2p shifts about 8% larger than all-electron ΔSCF's in PySCF."], "lines": [{"line": "P 2p", "atom": "P3", "which": "the P whose bonds the defect changes most, or one of several such, which is on or near a site of its own, 2.1 Å from the nearest part of the defect", "neighbours_in_r²SCAN": "3 Ga at 2.31 to 2.33 Å", "Bader_charge_in_r²SCAN_e": -0.68, "against": "the line of P in the perfect crystal", "shift_eV": {"r²SCAN": -0.93, "HSE06": -0.94, "PBEsol": -0.83}, "agreement_between_methods": "The three methods agree on the sign. They span 0.11 eV, or 12% of their mean size.", "parts_in_r²SCAN_eV": {"initial_state": -0.92, "screening": -0.01}, "alignment_and_images_included_in_r²SCAN_eV": -0.1, "reference_sites_in_r²SCAN": [{"neighbours": "4 Ga at 2.36 Å", "Bader_charge_e": -0.8}]}, {"line": "Ga 2p", "atom": "Ga6", "which": "the Ga whose bonds the defect changes most, or one of several such, which is on or near a site of its own, 2.9 Å from the nearest part of the defect", "neighbours_in_r²SCAN": "3 P at 2.29 to 2.31 Å", "Bader_charge_in_r²SCAN_e": 0.75, "against": "the line of Ga in the perfect crystal", "note": "With the hole the lowest empty level lies only 0.10 eV in r²SCAN and 0.05 eV in PBEsol above the highest filled one, at this k-point. So some charge may have fallen towards that hole, or another final state may lie close by, and this shift is less sure.", "shift_eV": {"r²SCAN": 0.7, "HSE06": 0.81, "PBEsol": 0.63}, "agreement_between_methods": "The three methods agree on the sign. They span 0.18 eV, or 25% of their mean size.", "parts_in_r²SCAN_eV": {"initial_state": 0.78, "screening": -0.08}, "alignment_and_images_included_in_r²SCAN_eV": -0.1, "reference_sites_in_r²SCAN": [{"neighbours": "4 P at 2.36 Å", "Bader_charge_e": 0.8}]}, {"line": "P 2p", "atom": "P17", "which": "of the P at and around the defect, the one with the largest positive initial-state shift, which is on or near a site of its own, 3.9 Å from the nearest part of the defect", "neighbours_in_r²SCAN": "4 Ga at 2.31 to 2.41 Å", "Bader_charge_in_r²SCAN_e": -0.8, "against": "the line of P in the perfect crystal", "shift_eV": {"r²SCAN": 0.37, "HSE06": 0.39, "PBEsol": 0.33}, "agreement_between_methods": "The three methods agree on the sign. They span 0.06 eV, or 17% of their mean size.", "parts_in_r²SCAN_eV": {"initial_state": 0.4, "screening": -0.03}, "alignment_and_images_included_in_r²SCAN_eV": -0.1, "reference_sites_in_r²SCAN": [{"neighbours": "4 Ga at 2.36 Å", "Bader_charge_e": -0.8}]}], "structure_in_r²SCAN": {"shape": "A 4-fold site of P is empty. A 4-fold site of Ga is empty. The two empty sites are 2.36 Å apart.", "largest_force_eV_per_Å": 0.02, "triplet_above_the_closed_shell_at_this_structure_and_k_point_eV": 0.96, "nearest_and_most_shifted_atoms": {"columns": "atom, x, y and z (Å from the defect's middle), Bader charge (e), and initial-state shift (eV; Ga 2p and P 2p) from its own site in the perfect crystal, or for one of the defect's own atoms from its reference. The initial-state shifts of Ga are rough here, with the d shell frozen, which has moved them by up to 0.6 eV, or more than their size", "rows": ["P1 -0.559 1.892 -1.892 -0.68 -0.91", "P2 1.893 1.900 0.562 -0.68 -0.92", "P3 1.893 -0.562 -1.900 -0.68 -0.92", "Ga4 -2.313 1.010 2.312 +0.74 +0.85", "Ga5 -2.314 -2.312 -1.010 +0.74 +0.85", "Ga6 1.010 -2.314 2.314 +0.75 +0.87", "Ga7 0.615 3.320 -3.320 +0.79 -0.35", "Ga8 3.323 3.324 -0.612 +0.78 -0.36", "Ga9 3.323 0.612 -3.324 +0.78 -0.36", "Ga10 3.381 0.796 1.941 +0.78 -0.28", "Ga11 3.381 -1.940 -0.796 +0.78 -0.28", "Ga12 -1.941 3.382 -0.792 +0.78 -0.28", "Ga13 -1.941 0.793 -3.382 +0.78 -0.28", "Ga14 0.793 3.386 1.945 +0.78 -0.28", "Ga15 0.792 -1.945 -3.386 +0.78 -0.28", "P16 -3.413 -0.698 3.414 -0.80 +0.40", "P17 -3.413 -3.414 0.698 -0.80 +0.40"]}, "primitive_cell_Å": ["2.7260 -2.7260 0.0000", "-2.7260 0.0000 -2.7260", "2.7260 2.7260 0.0000"], "supercell_matrix": [[-3, -6, -3], [-3, 0, 3], [-3, 0, -3]], "nearest_image_Å": 16.4}, "run_times": ["r²SCAN relaxation in VASP, with core levels and a triplet's single point (214 atoms): 1,189 s on 16 vCPUs (AMD EPYC).", "r²SCAN relaxation of the perfect cell in VASP, with core levels (216 atoms): 505 s on 16 vCPUs (AMD EPYC).", "r²SCAN single point in VASP, and its Bader charges in critic2, 2 runs (214 to 216 atoms): 823 to 923 s each on 16 vCPUs (AMD EPYC, Intel Xeon).", "r²SCAN single points without a core hole and with each, in VASP, from a semilocal warm-up, 4 runs (214 to 216 atoms): 750 to 1,933 s each on 16 vCPUs (AMD EPYC, Intel Xeon).", "HSE06 single point without a core hole, in VASP, from a semilocal warm-up, 4 runs (214 to 216 atoms): 1,694 to 2,144 s each on 16 vCPUs (AMD EPYC).", "HSE06 single point with a core hole, in VASP, from a semilocal warm-up, 5 runs (214 to 216 atoms): 1,586 to 2,580 s each on 16 vCPUs (AMD EPYC, Intel Xeon).", "PBEsol single points without a core hole and with each, in VASP, from a semilocal warm-up, 4 runs (214 to 216 atoms): 366 to 666 s each on 16 vCPUs (AMD EPYC, Intel Xeon).", "PBEsol single point without a core hole, in VASP, from a semilocal warm-up (216 atoms): 176 s on 16 vCPUs (Intel Xeon)."]}